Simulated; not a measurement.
{"formula": "K3Mn4F12", "space_group": "Im-3m", "property": "relaxed structure and formation energy", "method": {"name": "r²SCAN+U (U = 1.7 eV on Mn)", "program": "dft", "known_error": "On oxides and halides with a U in our tests, it missed measured formation enthalpies by 0.03 eV per atom and volumes by 1% on average. Its competing phases and elements may have used any of our builds. Put on one zero, their energies agreed within 0.13 meV per atom in nine of ten, but about one magnetic run in fifty ended in another state."}, "notes": ["A learned potential took the relaxation's first steps, and DFT finished it. No distortion of lower symmetry was looked for, except any that an order of spins or orbitals brings, so the crystal may be unstable against one.", "The hull is built from a list of measured and predicted phases of these elements, in the same method. Most of those were relaxed by a learned potential and then loosely by DFT, which in a few left the potential's cell as it was.", "The energies of the metals with a U, and of O₂, F₂ and Cl₂, each have a shift that is fitted to measured formation enthalpies.", "In our tests on fluorides of Cr and Co, the method favoured the metal's higher valence by about 0.2 eV per metal atom, which bears on the energy above the hull.", "The states at the Fermi level are averaged over about 0.1 eV.", "The formation energy is relative to bcc K, Mn's fitted energy and F₂'s fitted energy.", "Our list of phases has no other structure of this formula, so none was compared.", "r²SCAN+U can choose the wrong magnetic order, or give one to a crystal that really has none."], "caution": "Some of these results are doubtful; see the notes after them.", "values": {"formation_energy_eV_per_atom": -3.004, "energy_above_hull_meV_per_atom": 0, "band_gap_eV": 0.0, "states_at_fermi_level_per_eV_per_atom": 0.15, "unenhanced_sommerfeld_coefficient_mJ_per_K2_per_mol_of_atoms": 0.36, "density_g_per_cm3": 3.38, "volume_Å3_per_atom": 14.63, "magnetic_order": "ferromagnetic", "kind_of_order_is_decided_in_this_method": true, "net_moment_μB_per_formula_unit": 19.0, "dimensions_of_bonding": 3, "is_polar": false, "nearest_neighbours_Å": {"Mn–F": 2.06, "K–F": 2.82}, "neighbours": {"K": "12 F (4 at 2.82 and 8 at 2.91 Å) [KF₁₂ cuboctahedron]", "Mn": "6 F at 2.06 Å [MnF₆ octahedron, angles 87 to 93°]", "F": "2 Mn at 2.06 Å (175° apart) and 3 K (1 at 2.82 and 2 at 2.91 Å)"}, "shortest_distances_of_other_pairs_Å": {"K–Mn": 3.56}, "lowest_mixture_of_other_formulas": [{"formula": "KMnF3", "space_group": "I4/mcm", "share_of_atoms": 0.526, "formation_energy_eV_per_atom": -3.037, "structure_is_from": "the Materials Project"}, {"formula": "KMnF4", "space_group": "P2_1/c", "share_of_atoms": 0.316, "formation_energy_eV_per_atom": -2.971, "structure_is_from": "the Materials Project"}, {"formula": "MnF2", "space_group": "P4_2/mnm", "share_of_atoms": 0.158, "formation_energy_eV_per_atom": -2.953, "structure_is_from": "the Materials Project"}], "energy_above_that_mixture_meV_per_atom": -1}, "structure": {"cell": {"a": 8.222}, "sites": [["K", "6b", 0, 0.5, 0.5], ["Mn", "8c", 0.25, 0.25, 0.25], ["F", "24h", 0, 0.2574, 0.2574]], "relaxed_in": "r²SCAN+U (U = 1.7 eV on Mn)", "before_relaxation": {"source": "a calculated one from the Alexandria database", "space_group": "Im-3m", "cell": {"a": 8.348}, "sites": [["K", "6b", 0, 0.5, 0.5], ["Mn", "8c", 0.25, 0.25, 0.25], ["F", "24h", 0, 0.2571, 0.2571]]}}, "notes_on_the_results": {"notes": ["Through its 6 F, Mn shares corners with 6 Mn (Mn–F–Mn 175°). That count leaves out K.", "The relaxed crystal is itself among the listed phases, one from Alexandria.", "Occupations of the d shells' natural orbitals, out of 1 for each spin, with U = 1.7 eV on Mn: Mn, majority 1.00 × 3, 0.92 × 2 and minority 0.08 × 2, 0.03 × 3.", "The electrons with a U may settle in several states, and this is the lowest that a search found in this cell.", "Its electrons could fill whole bands, but these overlap the next by at least 1.17 eV.", "The crystal comes out as a metal with its U, which suits insulators: a U favours moments, and an order of charges or orbitals that would open a gap can be missed."]}, "run_times": {"relaxation_and_ground_state": ["The learned potential PET-OMat, first guess at the structure, which DFT may not use (19 atoms): 14 s on 4 vCPUs (AMD EPYC).", "r²SCAN+U single point, 7 runs (19 atoms, spin-polarised): from 11 s (3×3×3 k-mesh, light settings) to 33 s (128 k-points, light settings) on 4 vCPUs (Intel Xeon), summing to 2.5 min.", "r²SCAN+U single point, 11 runs (spin-polarised): from 10 s (38 atoms, 54 k-points, light settings) to 3.8 min (38 atoms, 256 k-points) on 16 vCPUs, summing to 11 min.", "r²SCAN+U search for the lowest filling of the orbitals, 3 runs (spin-polarised, light settings): from 15 s (19 atoms, 2×2×2 k-mesh) to 47 s (38 atoms, 4 k-points) on 4 vCPUs (Intel Xeon), summing to 82 s.", "r²SCAN+U relaxation, 6 runs (spin-polarised): from 23 s (19 atoms, 6×6×6 k-mesh, 5 steps) to 13 min (76 atoms, 128 k-points, 5 steps) on 16 vCPUs, summing to 20 min.", "r²SCAN+U single point (38 atoms, 54 k-points, spin-polarised, light settings): 23 s on 16 vCPUs (Intel Xeon).", "r²SCAN+U single point with band energies, 2 runs (19 atoms, 8×8×8 k-mesh, spin-polarised): 22 s (bands at 47 k-points) and 22 s (bands at 12 k-points) on 16 vCPUs (Intel Xeon).", "Together these used 8.8 vCPU-hours."]}}